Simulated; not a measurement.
{"material": "amorphous Hf₀.₉Al₀.₁O₁.₉₅ on Ge", "family": "amorphous insulators on silicon, germanium and other cubic channels", "design": {"channel": "Ge", "host": "Hf", "guest": "Al", "share": 0.1, "nitrogen": 0}, "what": "one periodic stack of amorphous Hf₀.₉Al₀.₁O₁.₉₅ and Ge(001), with two interfaces", "formula": "Al4Hf38Ge88O98", "method": "A stack is periodic, with two abrupt interfaces on Ge(001), and has no native oxide, interlayer, hydrogen or fixed charge. The insulator has just enough extra anions to take the electrons of the faces' cut bonds. The insulator was melted and quenched between the faces by the learned potential PET-MAD, with every mass set to 25 u, under restraints that keep the channel whole, its back bonds free of anions, the anions apart and the film unpolarised. Then r²SCAN relaxed it for up to about eight steps at one k-point, with the channel's inner planes held, and lined up the two sides by the potentials at their atoms. The insulator's edges are medians over 6 cells of the glass alone, which PET-MAD quenched and r²SCAN relaxed. They are from PBE0 with 1/ε∞ of exact exchange, in one snapshot of PET-MAD's zero-point and 300 K vibrations. The channel's edges are HSE06's at r²SCAN's lattice, with the valence edge raised as spin–orbit coupling raises r²SCAN's. The code is our DFT code, but for the channel's lattice and spin–orbit shift and the glass's ε∞, which are VASP's.", "check_against_measurements": {"summary": "This method failed its check, against internal photoemission from one group on 12 channels and photoemission from seven groups on silicon. Between channels, a change in the insulator's conduction edge over the channel's valence edge was 0.68 eV off (root mean square), where 0.5 was allowed and predicting no change gives 0.70. A change of insulator was 0.69 eV off for electrons, against 0.64, and 0.87 for holes, against 0.92. Without silica, both were about twice as far off as predicting no change. Against internal photoemission, the conduction edges of insulators other than silica lay 0.5 eV too low on silicon, on average, and 0.5 eV too high on germanium. Barriers for holes were 0.7 eV too high on average, and Al₂O₃'s and HfO₂'s on silicon 0.9 to 2.3 eV too high. Nine of the alloy channels weren't compared, SiGe among them. The channel's gap, which the barrier for electrons subtracts, is unchecked, as are the density, the permittivity and the bonds.", "properties": {}}, "caveats": ["The potential feels no long-range field, and it sets where the ions near the interface end up, and so the interface's dipole. Melting eight pairs again in r²SCAN moved their mean barriers by up to 0.7 eV, and the standard errors leave that out.", "A stack has a gap if r²SCAN gives it over 0.3 eV at its one k-point. The others are averaged in, and the mean is unsound if they are the majority.", "By our own rule, a cell is partly crystallised if its cations' strongest Bragg peak is over half a perfect crystal's. Glassy ones have 0.15 to 0.4 of it, and some lie between.", "The hybrid's gaps of these glasses can miss those of real films by about 2 eV either way. Silica's is 9.9 eV against a measured 8.9 (Afanas'ev and Stesmans, 2000)."], "against_photoemission": "This very pair wasn't compared. In the check's HfO₂ on Ge, the insulator's conduction edge over the channel's valence edge is 0.52 eV above one group's measured value, and the barrier for holes is within 0.1 eV of what follows from that group's gap of the insulator. This design may miss by another amount.", "this_stack": {"electron_barrier_ev": 2.658, "hole_barrier_ev": 2.791, "r2scan_gap_at_one_k_point_ev": 0.932}, "mean_of_all_stacks": {"electron_barrier_ev": 2.738, "hole_barrier_ev": 2.711, "percent_with_a_gap": 80.0}, "partly_crystallised": false, "strongest_bragg_peak_of_the_cations": 0.346, "mean_atom_of_the_channel_faces": {"bonds_to_insulator_anions": 2.188, "bonds_to_insulator_cations": 0.0, "bonds_along_the_face": 0.0, "share_with_under_four_bonds": 0.0}, "largest_force_left_ev_angstrom": 0.029, "quench_ps": 13.8, "structure_from_learned_potential": {"lattice_angstrom": [[11.361, 0.0, 0.0], [0.0, 11.361, 0.0], [0.0, 0.0, 30.404]], "sites_fractional": [["Ge", 0.9938, 0.9948, 0.4798], ["Ge", 0.2122, 0.2228, 0.4661], ["Ge", 0.0205, 0.5213, 0.4668], ["Ge", 0.2227, 0.7246, 0.4605], ["Ge", 0.5203, 0.0189, 0.4624], ["Ge", 0.7311, 0.2357, 0.4694], ["Ge", 0.4907, 0.4909, 0.4628], ["Ge", 0.7739, 0.7669, 0.4612], ["Ge", 0.1171, 0.3723, 0.42], ["Ge", 0.3683, 0.1262, 0.4213], ["Ge", 0.1115, 0.8787, 0.4229], ["Ge", 0.3663, 0.6155, 0.4174], ["Ge", 0.6271, 0.3736, 0.4199], ["Ge", 0.8748, 0.1184, 0.4263], ["Ge", 0.6263, 0.8738, 0.4178], ["Ge", 0.8811, 0.6232, 0.4178], ["Ge", 0.9922, 0.2449, 0.3756], ["Ge", 0.2467, 0.9955, 0.3756], ["Ge", 0.9999, 0.7529, 0.3728], ["Ge", 0.2444, 0.4923, 0.3723], ["Ge", 0.4982, 0.2501, 0.3745], ["Ge", 0.753, 0.0019, 0.3743], ["Ge", 0.4955, 0.7463, 0.3744], ["Ge", 0.7512, 0.4982, 0.374], ["Ge", 0.125, 0.125, 0.3269], ["Ge", 0.375, 0.375, 0.3269], ["Ge", 0.125, 0.625, 0.3269], ["Ge", 0.375, 0.875, 0.3269], ["Ge", 0.625, 0.125, 0.3269], ["Ge", 0.875, 0.375, 0.3269], ["Ge", 0.625, 0.625, 0.3269], ["Ge", 0.875, 0.875, 0.3269], ["Ge", 0.0, 0.0, 0.2802], ["Ge", 0.25, 0.25, 0.2802], ["Ge", 0.0, 0.5, 0.2802], ["Ge", 0.25, 0.75, 0.2802], ["Ge", 0.5, 0.0, 0.2802], ["Ge", 0.75, 0.25, 0.2802], ["Ge", 0.5, 0.5, 0.2802], ["Ge", 0.75, 0.75, 0.2802], ["Ge", 0.125, 0.375, 0.2335], ["Ge", 0.375, 0.125, 0.2335], ["Ge", 0.125, 0.875, 0.2335], ["Ge", 0.375, 0.625, 0.2335], ["Ge", 0.625, 0.375, 0.2335], ["Ge", 0.875, 0.125, 0.2335], ["Ge", 0.625, 0.875, 0.2335], ["Ge", 0.875, 0.625, 0.2335], ["Ge", 0.0, 0.25, 0.1868], ["Ge", 0.25, 0.0, 0.1868], ["Ge", 0.0, 0.75, 0.1868], ["Ge", 0.25, 0.5, 0.1868], ["Ge", 0.5, 0.25, 0.1868], ["Ge", 0.75, 0.0, 0.1868], ["Ge", 0.5, 0.75, 0.1868], ["Ge", 0.75, 0.5, 0.1868], ["Ge", 0.125, 0.125, 0.1401], ["Ge", 0.375, 0.375, 0.1401], ["Ge", 0.125, 0.625, 0.1401], ["Ge", 0.375, 0.875, 0.1401], ["Ge", 0.625, 0.125, 0.1401], ["Ge", 0.875, 0.375, 0.1401], ["Ge", 0.625, 0.625, 0.1401], ["Ge", 0.875, 0.875, 0.1401], ["Ge", 0.9993, 0.0014, 0.093], ["Ge", 0.2499, 0.2562, 0.0899], ["Ge", 0.0012, 0.4982, 0.0931], ["Ge", 0.2572, 0.7435, 0.0945], ["Ge", 0.4973, 0.006, 0.0938], ["Ge", 0.7547, 0.2481, 0.0919], ["Ge", 0.5034, 0.5002, 0.0911], ["Ge", 0.7468, 0.7517, 0.0903], ["Ge", 0.1306, 0.3889, 0.0421], ["Ge", 0.3933, 0.1438, 0.0443], ["Ge", 0.1336, 0.875, 0.0527], ["Ge", 0.3836, 0.6297, 0.0437], ["Ge", 0.6303, 0.3738, 0.045], ["Ge", 0.8863, 0.1303, 0.0432], ["Ge", 0.617, 0.8841, 0.046], ["Ge", 0.8764, 0.6198, 0.0458], ["Ge", 0.9924, 0.2777, 0.9935], ["Ge", 0.2588, 0.0072, 0.011], ["Ge", 0.0373, 0.7223, 0.0087], ["Ge", 0.2697, 0.5057, 0.9933], ["Ge", 0.5396, 0.2433, 0.988], ["Ge", 0.7354, 0.0197, 0.003], ["Ge", 0.4706, 0.7892, 0.9957], ["Ge", 0.7699, 0.4784, 0.997], ["O", 0.9958, 0.0265, 0.9175], ["O", 0.7171, 0.0797, 0.7345], ["Al", 0.6751, 0.4343, 0.7287], ["Hf", 0.7365, 0.3527, 0.9084], ["O", 0.1407, 0.1648, 0.7268], ["Hf", 0.3206, 0.1506, 0.7325], ["Hf", 0.3874, 0.6772, 0.6286], ["O", 0.7434, 0.7214, 0.5951], ["O", 0.892, 0.3995, 0.8754], ["O", 0.985, 0.9903, 0.54], ["O", 0.1322, 0.6178, 0.491], ["Hf", 0.2603, 0.4541, 0.686], ["O", 0.6031, 0.7972, 0.75], ["Al", 0.9657, 0.4593, 0.6514], ["O", 0.887, 0.8613, 0.4839], ["Hf", 0.5347, 0.6429, 0.7225], ["Hf", 0.5462, 0.3354, 0.8056], ["Hf", 0.5974, 0.0799, 0.5597], ["O", 0.5514, 0.3121, 0.9324], ["O", 0.343, 0.8328, 0.6591], ["O", 0.188, 0.8354, 0.8011], ["O", 0.224, 0.5761, 0.6376], ["O", 0.9999, 0.7548, 0.9531], ["O", 0.2573, 0.0354, 0.9003], ["O", 0.4766, 0.7551, 0.5729], ["O", 0.742, 0.7239, 0.5156], ["O", 0.2578, 0.3499, 0.8805], ["O", 0.8751, 0.8929, 0.6174], ["Hf", 0.044, 0.3198, 0.7498], ["O", 0.3988, 0.5787, 0.6868], ["Hf", 0.2284, 0.6733, 0.7768], ["Hf", 0.4001, 0.1923, 0.6279], ["Hf", 0.3591, 0.361, 0.5536], ["O", 0.8354, 0.3896, 0.63], ["O", 0.9652, 0.2231, 0.5705], ["O", 0.1156, 0.1122, 0.4909], ["O", 0.7992, 0.9168, 0.9669], ["O", 0.102, 0.9131, 0.6865], ["Hf", 0.1989, 0.9321, 0.6352], ["Hf", 0.2871, 0.4143, 0.813], ["O", 0.0058, 0.7188, 0.5619], ["O", 0.6776, 0.4067, 0.8496], ["O", 0.2854, 0.5175, 0.5577], ["O", 0.464, 0.2006, 0.562], ["O", 0.7103, 0.5023, 0.9445], ["O", 0.3027, 0.5537, 0.935], ["O", 0.4461, 0.4257, 0.8481], ["Hf", 0.7379, 0.8106, 0.6516], ["O", 0.7064, 0.1623, 0.6049], ["O", 0.9312, 0.9547, 0.749], ["O", 0.7151, 0.3159, 0.7703], ["O", 0.2477, 0.0054, 0.5707], ["O", 0.4907, 0.7684, 0.9397], ["Hf", 0.3922, 0.4113, 0.9144], ["O", 0.7727, 0.2819, 0.5211], ["O", 0.9164, 0.2141, 0.7285], ["O", 0.4913, 0.9667, 0.5164], ["O", 0.8605, 0.3569, 0.9727], ["Hf", 0.0028, 0.8262, 0.8079], ["Hf", 0.2177, 0.9919, 0.8367], ["O", 0.516, 0.1341, 0.6751], ["O", 0.9582, 0.4671, 0.7676], ["O", 0.6538, 0.1346, 0.9762], ["O", 0.3937, 0.7243, 0.76], ["O", 0.6597, 0.9631, 0.6613], ["O", 0.5709, 0.1799, 0.8289], ["O", 0.9511, 0.4623, 0.5122], ["Hf", 0.8762, 0.0695, 0.595], ["O", 0.069, 0.0621, 0.62], ["O", 0.0234, 0.4812, 0.5972], ["O", 0.0603, 0.2636, 0.9403], ["O", 0.7753, 0.1821, 0.8891], ["O", 0.0893, 0.1733, 0.8684], ["Hf", 0.6179, 0.6369, 0.5571], ["Hf", 0.6523, 0.0526, 0.8619], ["O", 0.6554, 0.5452, 0.6849], ["O", 0.2253, 0.2762, 0.5206], ["O", 0.2493, 0.2531, 0.5985], ["Hf", 0.3917, 0.899, 0.91], ["O", 0.618, 0.9365, 0.8112], ["O", 0.0805, 0.3964, 0.6879], ["O", 0.1621, 0.089, 0.9795], ["O", 0.8397, 0.771, 0.7935], ["O", 0.5505, 0.7618, 0.6656], ["O", 0.8678, 0.0935, 0.661], ["Hf", 0.0039, 0.0514, 0.7025], ["O", 0.0073, 0.7718, 0.8709], ["O", 0.3068, 0.0576, 0.6639], ["O", 0.5351, 0.0, 0.903], ["O", 0.7091, 0.4795, 0.5697], ["O", 0.3572, 0.9086, 0.9803], ["O", 0.2431, 0.7691, 0.5907], ["O", 0.9235, 0.5823, 0.6808], ["Hf", 0.8303, 0.4168, 0.8118], ["O", 0.5407, 0.4774, 0.7559], ["O", 0.5529, 0.5891, 0.4996], ["Hf", 0.4796, 0.9466, 0.6693], ["Hf", 0.9214, 0.1045, 0.8572], ["O", 0.3575, 0.3702, 0.9777], ["Hf", 0.8682, 0.8182, 0.5552], ["O", 0.05, 0.6912, 0.7636], ["Hf", 0.1367, 0.6743, 0.9143], ["O", 0.3845, 0.9048, 0.8407], ["O", 0.4784, 0.9996, 0.6029], ["Hf", 0.0728, 0.3557, 0.879], ["O", 0.805, 0.7812, 0.7098], ["Al", 0.1293, 0.1133, 0.9237], ["Hf", 0.8726, 0.3828, 0.5629], ["O", 0.4765, 0.3558, 0.6177], ["Hf", 0.1389, 0.6069, 0.5771], ["O", 0.6665, 0.3228, 0.6861], ["Hf", 0.6376, 0.4351, 0.6307], ["O", 0.8013, 0.065, 0.808], ["O", 0.1257, 0.3468, 0.8105], ["O", 0.7501, 0.9839, 0.5548], ["O", 0.0874, 0.5231, 0.8903], ["O", 0.9108, 0.2561, 0.8085], ["Hf", 0.8905, 0.6379, 0.7392], ["O", 0.2367, 0.4957, 0.7493], ["O", 0.258, 0.5843, 0.8283], ["O", 0.4239, 0.378, 0.4931], ["O", 0.8092, 0.9493, 0.8733], ["O", 0.757, 0.539, 0.7643], ["O", 0.2798, 0.088, 0.7914], ["Hf", 0.3639, 0.8773, 0.5515], ["Al", 0.8047, 0.1787, 0.7686], ["Hf", 0.4671, 0.8814, 0.7836], ["O", 0.1494, 0.6303, 0.9834], ["O", 0.3278, 0.2922, 0.6854], ["O", 0.0373, 0.9907, 0.8269], ["Hf", 0.133, 0.1466, 0.5639], ["O", 0.301, 0.8089, 0.4984], ["O", 0.3838, 0.2931, 0.7752], ["O", 0.6209, 0.1264, 0.4878], ["O", 0.2496, 0.7937, 0.8988], ["Hf", 0.7541, 0.9076, 0.7644], ["Hf", 0.6961, 0.1487, 0.6744], ["O", 0.4289, 0.9903, 0.7343], ["O", 0.5289, 0.5692, 0.6095], ["Hf", 0.9088, 0.8811, 0.9188]]}, "structure_after_r2scan": {"lattice_angstrom": [[11.361, 0.0, 0.0], [0.0, 11.361, 0.0], [0.0, 0.0, 30.404]], "sites_fractional": [["Ge", 0.9924, 0.9991, 0.4796], ["Ge", 0.2117, 0.2288, 0.4676], ["Ge", 0.0205, 0.5243, 0.4673], ["Ge", 0.2229, 0.7258, 0.4626], ["Ge", 0.516, 0.0195, 0.4616], ["Ge", 0.7282, 0.2372, 0.469], ["Ge", 0.4911, 0.4953, 0.4629], ["Ge", 0.7725, 0.7715, 0.4609], ["Ge", 0.1176, 0.3753, 0.4205], ["Ge", 0.3651, 0.1286, 0.4223], ["Ge", 0.111, 0.8782, 0.4247], ["Ge", 0.365, 0.6175, 0.4183], ["Ge", 0.6255, 0.3762, 0.4204], ["Ge", 0.8733, 0.1215, 0.427], ["Ge", 0.6247, 0.8762, 0.4181], ["Ge", 0.8806, 0.6274, 0.4187], ["Ge", 0.9927, 0.2463, 0.3753], ["Ge", 0.2457, 0.9953, 0.3757], ["Ge", 0.0006, 0.7546, 0.3727], ["Ge", 0.2453, 0.4937, 0.372], ["Ge", 0.4977, 0.2505, 0.3745], ["Ge", 0.7535, 0.0026, 0.374], ["Ge", 0.4954, 0.7467, 0.374], ["Ge", 0.752, 0.4989, 0.3739], ["Ge", 0.125, 0.125, 0.3269], ["Ge", 0.375, 0.375, 0.3269], ["Ge", 0.125, 0.625, 0.3269], ["Ge", 0.375, 0.875, 0.3269], ["Ge", 0.625, 0.125, 0.3269], ["Ge", 0.875, 0.375, 0.3269], ["Ge", 0.625, 0.625, 0.3269], ["Ge", 0.875, 0.875, 0.3269], ["Ge", 0.0, 0.0, 0.2802], ["Ge", 0.25, 0.25, 0.2802], ["Ge", 0.0, 0.5, 0.2802], ["Ge", 0.25, 0.75, 0.2802], ["Ge", 0.5, 0.0, 0.2802], ["Ge", 0.75, 0.25, 0.2802], ["Ge", 0.5, 0.5, 0.2802], ["Ge", 0.75, 0.75, 0.2802], ["Ge", 0.125, 0.375, 0.2335], ["Ge", 0.375, 0.125, 0.2335], ["Ge", 0.125, 0.875, 0.2335], ["Ge", 0.375, 0.625, 0.2335], ["Ge", 0.625, 0.375, 0.2335], ["Ge", 0.875, 0.125, 0.2335], ["Ge", 0.625, 0.875, 0.2335], ["Ge", 0.875, 0.625, 0.2335], ["Ge", 0.0, 0.25, 0.1868], ["Ge", 0.25, 0.0, 0.1868], ["Ge", 0.0, 0.75, 0.1868], ["Ge", 0.25, 0.5, 0.1868], ["Ge", 0.5, 0.25, 0.1868], ["Ge", 0.75, 0.0, 0.1868], ["Ge", 0.5, 0.75, 0.1868], ["Ge", 0.75, 0.5, 0.1868], ["Ge", 0.125, 0.125, 0.1401], ["Ge", 0.375, 0.375, 0.1401], ["Ge", 0.125, 0.625, 0.1401], ["Ge", 0.375, 0.875, 0.1401], ["Ge", 0.625, 0.125, 0.1401], ["Ge", 0.875, 0.375, 0.1401], ["Ge", 0.625, 0.625, 0.1401], ["Ge", 0.875, 0.875, 0.1401], ["Ge", 0.9987, 0.0009, 0.0935], ["Ge", 0.252, 0.252, 0.091], ["Ge", 0.0029, 0.4955, 0.0927], ["Ge", 0.2566, 0.7436, 0.0953], ["Ge", 0.497, 0.0044, 0.0945], ["Ge", 0.7546, 0.248, 0.092], ["Ge", 0.5041, 0.5014, 0.092], ["Ge", 0.7465, 0.7503, 0.0912], ["Ge", 0.1317, 0.3789, 0.0419], ["Ge", 0.3926, 0.1405, 0.0451], ["Ge", 0.1334, 0.8747, 0.0532], ["Ge", 0.383, 0.6293, 0.0444], ["Ge", 0.6294, 0.3747, 0.0457], ["Ge", 0.8828, 0.1262, 0.043], ["Ge", 0.6157, 0.8818, 0.0467], ["Ge", 0.8747, 0.6177, 0.0461], ["Ge", 0.9928, 0.2687, 0.994], ["Ge", 0.26, 0.0035, 0.0115], ["Ge", 0.0371, 0.7202, 0.0124], ["Ge", 0.2735, 0.4965, 0.9968], ["Ge", 0.5254, 0.2563, 0.99], ["Ge", 0.7242, 0.025, 0.004], ["Ge", 0.469, 0.7883, 0.9966], ["Ge", 0.7727, 0.472, 0.9977], ["O", 0.9922, 0.0149, 0.9177], ["O", 0.7016, 0.0876, 0.735], ["Al", 0.6693, 0.4349, 0.7287], ["Hf", 0.734, 0.3449, 0.9076], ["O", 0.1393, 0.1664, 0.7264], ["Hf", 0.3202, 0.145, 0.7294], ["Hf", 0.3714, 0.6609, 0.6213], ["O", 0.7373, 0.7279, 0.5946], ["O", 0.891, 0.3907, 0.875], ["O", 0.9808, 0.9957, 0.54], ["O", 0.1349, 0.6161, 0.4956], ["Hf", 0.2516, 0.4522, 0.6837], ["O", 0.5965, 0.7875, 0.7525], ["Al", 0.9613, 0.4604, 0.6504], ["O", 0.8858, 0.8655, 0.4842], ["Hf", 0.5252, 0.6427, 0.7199], ["Hf", 0.5454, 0.3319, 0.8056], ["Hf", 0.5917, 0.0876, 0.5574], ["O", 0.5497, 0.3101, 0.932], ["O", 0.3403, 0.8288, 0.6506], ["O", 0.1819, 0.8205, 0.8059], ["O", 0.2008, 0.5812, 0.6386], ["O", 0.9987, 0.7582, 0.9576], ["O", 0.2509, 0.0182, 0.8996], ["O", 0.4699, 0.754, 0.5713], ["O", 0.7385, 0.7309, 0.5155], ["O", 0.2571, 0.3368, 0.881], ["O", 0.8678, 0.902, 0.6171], ["Hf", 0.043, 0.3184, 0.7485], ["O", 0.3897, 0.576, 0.6823], ["Hf", 0.2227, 0.6637, 0.7766], ["Hf", 0.3921, 0.1888, 0.6266], ["Hf", 0.3587, 0.3671, 0.5559], ["O", 0.8295, 0.3923, 0.6297], ["O", 0.9611, 0.2279, 0.5708], ["O", 0.1153, 0.1172, 0.4923], ["O", 0.7881, 0.9228, 0.9672], ["O", 0.0985, 0.9155, 0.6867], ["Hf", 0.1901, 0.9285, 0.6343], ["Hf", 0.2851, 0.4046, 0.8119], ["O", 0.9952, 0.7222, 0.5638], ["O", 0.6758, 0.403, 0.8501], ["O", 0.3033, 0.5342, 0.5678], ["O", 0.4547, 0.2048, 0.5606], ["O", 0.7152, 0.4948, 0.9451], ["O", 0.297, 0.5367, 0.939], ["O", 0.4431, 0.4221, 0.8483], ["Hf", 0.7333, 0.8136, 0.6517], ["O", 0.6936, 0.1687, 0.6042], ["O", 0.9077, 0.975, 0.739], ["O", 0.712, 0.3135, 0.7705], ["O", 0.2436, 0.0118, 0.5723], ["O", 0.4908, 0.7611, 0.9412], ["Hf", 0.3907, 0.4034, 0.9132], ["O", 0.7665, 0.2779, 0.522], ["O", 0.9123, 0.2203, 0.7269], ["O", 0.4858, 0.9696, 0.5158], ["O", 0.8633, 0.3507, 0.9754], ["Hf", 0.9999, 0.806, 0.8151], ["Hf", 0.2112, 0.9864, 0.8347], ["O", 0.503, 0.1344, 0.6758], ["O", 0.9567, 0.4635, 0.7687], ["O", 0.6405, 0.1406, 0.9797], ["O", 0.3826, 0.7215, 0.7577], ["O", 0.6543, 0.9654, 0.662], ["O", 0.5671, 0.1806, 0.8328], ["O", 0.945, 0.4636, 0.511], ["Hf", 0.8661, 0.0786, 0.5939], ["O", 0.0618, 0.0667, 0.6216], ["O", 0.015, 0.4824, 0.5955], ["O", 0.0548, 0.2509, 0.9398], ["O", 0.7742, 0.1738, 0.8899], ["O", 0.0891, 0.1586, 0.8675], ["Hf", 0.6152, 0.6406, 0.5565], ["Hf", 0.6474, 0.0454, 0.8612], ["O", 0.6501, 0.5451, 0.6847], ["O", 0.2207, 0.2868, 0.5219], ["O", 0.2427, 0.2599, 0.5996], ["Hf", 0.3872, 0.8869, 0.9088], ["O", 0.6094, 0.9386, 0.8094], ["O", 0.074, 0.3944, 0.6861], ["O", 0.1653, 0.085, 0.9788], ["O", 0.8387, 0.7775, 0.7926], ["O", 0.5517, 0.7652, 0.667], ["O", 0.8563, 0.1068, 0.6587], ["Hf", 1.0, 0.0614, 0.6964], ["O", 0.9992, 0.7533, 0.8766], ["O", 0.2998, 0.0533, 0.6632], ["O", 0.5317, 0.9882, 0.9023], ["O", 0.7051, 0.4823, 0.5687], ["O", 0.3579, 0.9055, 0.9808], ["O", 0.2289, 0.7689, 0.5861], ["O", 0.9211, 0.5818, 0.6811], ["Hf", 0.8289, 0.4099, 0.8112], ["O", 0.5354, 0.4774, 0.7558], ["O", 0.5571, 0.5972, 0.4973], ["Hf", 0.4737, 0.941, 0.6668], ["Hf", 0.9166, 0.0941, 0.856], ["O", 0.375, 0.3596, 0.9799], ["Hf", 0.8609, 0.8263, 0.5549], ["O", 0.0432, 0.6819, 0.7667], ["Hf", 0.1296, 0.6626, 0.9193], ["O", 0.3767, 0.8938, 0.8405], ["O", 0.4759, 0.0047, 0.6014], ["Hf", 0.0712, 0.3449, 0.8787], ["O", 0.7978, 0.7785, 0.7097], ["Al", 0.1255, 0.1004, 0.9232], ["Hf", 0.8665, 0.3869, 0.5624], ["O", 0.4711, 0.3546, 0.6176], ["Hf", 0.1279, 0.6122, 0.5751], ["O", 0.6586, 0.3246, 0.6861], ["Hf", 0.6333, 0.4355, 0.6302], ["O", 0.7962, 0.0599, 0.8072], ["O", 0.1229, 0.3407, 0.8113], ["O", 0.7438, 0.9902, 0.5538], ["O", 0.0879, 0.509, 0.8951], ["O", 0.9081, 0.2474, 0.8083], ["Hf", 0.8848, 0.6361, 0.7391], ["O", 0.2319, 0.4859, 0.748], ["O", 0.256, 0.5738, 0.8274], ["O", 0.4207, 0.3903, 0.496], ["O", 0.8068, 0.9409, 0.8729], ["O", 0.7552, 0.5348, 0.7643], ["O", 0.2797, 0.0732, 0.7882], ["Hf", 0.3606, 0.8817, 0.5526], ["Al", 0.8039, 0.1738, 0.7669], ["Hf", 0.4608, 0.8768, 0.7823], ["O", 0.1443, 0.6219, 0.9881], ["O", 0.321, 0.2905, 0.6849], ["O", 0.0285, 0.976, 0.8247], ["Hf", 0.1281, 0.1522, 0.5646], ["O", 0.3011, 0.8176, 0.498], ["O", 0.3834, 0.2849, 0.7755], ["O", 0.615, 0.1295, 0.4863], ["O", 0.2516, 0.7701, 0.9039], ["Hf", 0.7492, 0.9089, 0.762], ["Hf", 0.6839, 0.1506, 0.6745], ["O", 0.4263, 0.9809, 0.7313], ["O", 0.5277, 0.5696, 0.6087], ["Hf", 0.8981, 0.8748, 0.9216]]}, "definitions": "The barrier for holes is the channel's valence edge less the insulator's, and that for electrons is the insulator's conduction edge less the channel's. By our own rule, the glass's valence edge passes over one filled level for every 20 anions, which in oxides usually puts it 0.2 to 0.7 eV under the highest, and with nitrogen can put it further. Its conduction edge passes over up to as many empty levels that are spread over fewer than ten atoms.", "run_times": ["r²SCAN and HSE06 on the channel's crystal in our DFT code (8 atoms): 44 s on 16 vCPUs (Intel Xeon).", "melt, quench and vibrations of the glass with PET-MAD, 6 runs (103 atoms): 2,058 to 2,235 s each on 4 vCPUs (AMD EPYC).", "r²SCAN relaxation of the glass in our DFT code, 6 runs (103 atoms): 117 to 565 s each on 16 vCPUs (AMD EPYC, Intel Xeon).", "levels of the glass in our DFT code, once with HSE06 and twice with dielectric-dependent PBE0, 6 runs (103 atoms): 446 to 1,844 s each on 16 vCPUs (AMD EPYC, Intel Xeon).", "melt and quench of the insulator on the channel with PET-MAD, 10 runs (228 atoms): 587 to 1,546 s each on 16 vCPUs (AMD EPYC, Intel Xeon).", "r²SCAN relaxation of the stack in our DFT code, 10 runs (228 atoms): 401 to 792 s each on 16 vCPUs (AMD EPYC, Intel Xeon)."]}